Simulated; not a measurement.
{"formula": "ThNi2P2", "space_group": "P4/nmm", "property": "electric field gradients and quadrupole couplings", "method": {"name": "r²SCAN", "program": "dft", "known_error": "In our tests on 74 crystals, 83 quadrupole couplings of various elements lay typically 10% from the measured ones, and within 25% four times in five, though small ones can be far off."}, "notes": ["Spin–orbit coupling is left out, which can move the gradients at and beside Th. In our tests it moved some heavy elements' by next to nothing, and Bi's in Bi₂Se₃ by over half.", "The remaining notes are on the crystal's structure and ground state.", "A real form can lie above another if it is made at high pressure or temperature. DFT can also misrank two forms, as r²SCAN puts rutile above anatase, and hcp Co above bcc."], "caution": "Some of these results are doubtful; see the notes after them.", "values": {"sites": null}, "structure": {"origin_choice": 2, "cell": {"a": 4.107, "c": 8.958}, "sites": [["Th", "2c", 0.25, 0.25, 0.2467], ["Ni", "2a", 0.75, 0.25, 0], ["Ni", "2c", 0.25, 0.25, 0.6105], ["P", "2b", 0.75, 0.25, 0.5], ["P", "2c", 0.25, 0.25, 0.8725]], "relaxed_in": "r²SCAN", "starting_structure": "a calculated one from the Materials Project"}, "ground_state": {"method": "r²SCAN", "program": "dft", "energy_above_hull_meV_per_atom": 44, "magnetic_order": "none"}, "notes_on_the_results": {"notes": ["The gradients are for atoms at rest. Vzz is the tensor's principal value of largest size, in 10²¹ V/m², and η its asymmetry. C_Q is the size of eQVzz/h, for ⁶¹Ni, which has spin 3/2 and Q = +162 mb (Stone, IAEA, INDC(NDS)-0833, 2021). A site's number counts its element's sites in the structure's order. None is given as a value, since a gradient at Ni didn't settle.", "At Ni1, Vzz = +1.47 along c and η = 0, so ⁶¹Ni has C_Q = 5.77 MHz and its NQR line at 2.89 MHz.", "The gradient at Ni2 didn't settle, since its Vzz of about −0.18 changes by 0.11 on a coarser mesh of k-points.", "By Löwdin's projections, Ni1's d orbitals hold 8.89 electrons, and dxy + dx²−y² − (dxz + dyz)/2 − dz² is +0.08, with z along the axis of Vzz. These counts move charge from anions to cations, so they compare only between sites with like neighbours, and to about 0.03 electron. A positive imbalance makes Vzz more positive, but uneven p orbitals, which aren't counted, often outweigh it.", "Vzz at other sites: Th −2.72, P1 −4.99, P2 +1.14.", "At another element's site that isn't called unsure, a coarser mesh of k-points may change the gradient by up to a quarter, or by 0.04 × 10²¹ V/m² where it is small.", "The remaining notes are on the crystal's structure and ground state.", "The crystal lies 44 meV per atom above another structure of this formula, one from the Materials Project in space group Pnma."]}, "run_times": {"this_property": ["r²SCAN single point with electric field gradients (10 atoms, 2,700 k-points): 19 s on 16 vCPUs (AMD EPYC).", "r²SCAN single point with electric field gradients (10 atoms, 1,210 k-points): 32 s on 4 vCPUs (AMD EPYC).", "r²SCAN single point (10 atoms, 576 k-points): 30 s on 4 vCPUs (AMD EPYC).", "Together these used 9.2 vCPU-minutes."]}}